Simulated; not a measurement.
{"formula": "PdAlCrO6", "space_group": "P4_2nm", "property": "magnetic ground state among collinear orders", "method": {"name": "r²SCAN", "program": "dft", "known_error": "On insulators without a U in our tests, it told rightly whether a magnet has a net moment or is an antiferromagnet in 124 of 135, missed measured ordered moments by 0.4 μB on average, and gave an order to 9 of 22 that really have none. Its competing phases and elements may have used one too. Put on one zero, their energies agreed within 0.13 meV per atom in nine of ten, but about one magnetic run in fifty ended in another state."}, "notes": ["The moments are spins alone, and a site's is that within a sphere whose radius is about 0.4 of its atom's shortest bond.", "A label such as O1 counts that element's sites, in the structure's order."], "caution": "Some of these results are doubtful; see the notes after them.", "values": {"magnetic_order": "antiferromagnetic", "kind_of_order_is_decided_in_this_method": true, "net_moment_μB_per_formula_unit": 0.0, "site_moments_μB": {"Cr": [1.15, -1.15], "O1": [0.06, -0.06], "O2": [0.06, -0.06], "O3": [0.06, -0.06]}, "list_of_orders": [{"order": "the ground state's order (spins opposed in none of the Cr–Cr pairs at 4.42 Å and all at 5.39 Å)", "energy_meV_per_magnetic_atom": -4.1}, {"order": "spins opposed in half of the Cr–Cr pairs at 4.42 Å and half at 5.39 Å", "energy_meV_per_magnetic_atom": -2.9}, {"order": "spins opposed in none of the Cr–Cr pairs at 4.42 Å and half at 5.39 Å", "energy_meV_per_magnetic_atom": -2.0}, {"order": "parallel spins", "energy_meV_per_magnetic_atom": 0}, {"order": "spins opposed in all of the Cr–Cr pairs at 4.42 Å and half at 5.39 Å", "energy_meV_per_magnetic_atom": 0.5}]}, "structure": {"cell": {"a": 4.425, "c": 8.781}, "sites": [["Pd", "2a", 0, 0, 0], ["Al", "2a", 0, 0, 0.3319], ["Cr", "2a", 0, 0, 0.6645], ["O", "4c", 0.1863, 0.1863, 0.5001], ["O", "4c", 0.2014, 0.2014, 0.1737], ["O", "4c", 0.1974, 0.1974, 0.8233]], "relaxed_in": "r²SCAN", "starting_structure": "a calculated one from the Alexandria database"}, "ground_state": {"method": "r²SCAN", "program": "dft", "energy_above_hull_meV_per_atom": 51}, "notes_on_the_results": {"notes": ["By their coarse meshes of k-points, the list's energies can be several meV off.", "Spins are parallel out to 4.42 Å, and opposed in all of the Cr–Cr pairs at 5.39 Å and in none at 6.26 Å. The spins form alternating (001) layers, 4.4 Å apart.", "This is the lowest state found from 16 collinear starts. The list's distances and energies, per Cr, are from rougher runs with fewer k-points, on the structure relaxed from parallel spins. With the full k-points, and relaxed only where that promised a gain, this state lies 4.0 meV per Cr below parallel spins. Relaxing this order promised next to no gain, so its structure is the one to which the parallel start relaxed. The list leaves out further states, from +6.0 up.", "Without a U, the gap in r²SCAN of a compound with moments on an open d shell can be several times too narrow."]}}